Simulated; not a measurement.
{"formula": "La6FeGe2S14", "space_group": "P3", "property": "magnetic ordering temperature, exchange couplings and magnons", "method": {"name": "r²SCAN fit to collinear orders' energies, with a classical Monte Carlo", "program": "The DFT code and UppASD 6.0.2", "known_error": "On insulators in our tests, it came within a quarter of the measured ordering temperature for 8 of 17, and was mostly too high."}, "notes": ["Those differ slightly, which adds to the error of any difference between the runs, and can by itself fail a check.", "These values belong to the calculated collinear order, which may well not be the real one, and another order would have others.", "The couplings are from the energies of collinear orders, with the relaxed crystal held. 6 runs were made, in cells of up to 46 atoms. The k-meshes have 18 to 27 points. The order's distortion, which is averaged out of the structure, is left out of these runs too. It lowers the calculated order, so the model can understate that order's stability and its ordering temperature.", "The Curie–Weiss temperature is much rougher than an ordering temperature, and can have the wrong sign where couplings compete.", "With the same couplings, quantum spins S would have mean-field and Curie–Weiss temperatures (S + 1)/S times as large as these classical ones.", "For Cr, Mn, Fe and Ni, r²SCAN's couplings are about 1.2 to 2.2 times too strong (judging by Alaei et al., arXiv:2504.15764). Classical spins order too low, which partly hides that in the temperature.", "The remaining notes are on the crystal's structure and ground state.", "r²SCAN can choose the wrong magnetic order, or give one to a crystal that really has none."], "caution": "Some of these results are doubtful; see the notes after them.", "values": {"curie_temperature_K": null}, "structure": {"cell": {"a": 10.355, "c": 5.854}, "sites": [["La", "3d", 0.1264, 0.3551, 0], ["La", "3d", 0.356, 0.2306, 0.4972], ["Fe", "1a", 0, 0, 0.7313], ["Ge", "1b", "1/3", "2/3", 0.585], ["Ge", "1c", "2/3", "1/3", 0.0785], ["S", "1b", "1/3", "2/3", 0.2126], ["S", "1c", "2/3", "1/3", 0.7066], ["S", "3d", 0.0837, 0.2403, 0.4973], ["S", "3d", 0.1075, 0.5853, 0.732], ["S", "3d", 0.2403, 0.1541, 0.9681], ["S", "3d", 0.5207, 0.1079, 0.2267]], "relaxed_in": "r²SCAN", "starting_structure": "a guess, made by putting other elements into another crystal's structure, and relaxing or resizing it with learned potentials"}, "ground_state": {"method": "r²SCAN", "program": "dft", "energy_above_hull_meV_per_atom": 0, "magnetic_order": "ferromagnetic", "kind_of_order_is_decided_in_this_method": false}, "notes_on_the_results": {"notes": ["The fit is too poor for any of the figures below to be given as a value. Such a misfit comes from couplings of more than two spins, from orbitals that are filled differently in different orders, or from longer couplings than could be fitted.", "They are fitted to E = −Σ J e·e over pairs of unit vectors, so a positive J favours parallel spins. There are 2 couplings, out to 10.4 Å, which take in those of longer bonds. Of the couplings, 1 is too small to tell from none, and taken as none. The fit misses the energies by 8.2 meV per spin, where those energies span 28 meV per spin. The spins are Fe 4.0 μB, by the orders' net moments.", "The chief couplings in meV, each with the first atom's number of such neighbours: Fe–Fe +8.5 (2 at 5.85 Å).", "All of one atom's couplings add up to: Fe +16.9 meV.", "In the model this order is stable against every small turn, so no spiral, canting or other order lies lower.", "In a classical Monte Carlo (UppASD) it orders at 2.0 K, against 66 K in mean field. Its couplings of over a twentieth of the strongest join the spins only into chains. The Monte Carlo's figure then rests on what little holds the order together, and on the shape of the sample that was simulated, so it isn't given as a value. Whether and where the real crystal orders would also depend on quantum fluctuations and on the anisotropy, which is left out. The Curie–Weiss temperature is +66 K.", "Magnons, by UppASD's linear spin-wave theory without anisotropy: their band is 17 meV wide, and some spins twist almost freely, at least in one direction, so no stiffness is given for the long waves.", "The remaining notes are on the crystal's structure and ground state.", "The magnetic order is undecided, since the lowest states are too close to rank with confidence.", "A distortion to a lower symmetry strains the crystal by up to 0.5% and shifts atoms by up to 0.04 Å, which is averaged out in the structure that is given.", "Without a U, the gap in r²SCAN of a compound with moments on an open d shell can be several times too narrow."]}, "run_times": {"this_property": ["r²SCAN single point, 4 runs (46 atoms, spin-polarised): from 55 s (3×3×3 k-mesh) to 2.3 min (20 k-points) on 16 vCPUs (AMD EPYC), summing to 6.7 min.", "r²SCAN single point, 2 runs (46 atoms, 18 k-points, spin-polarised): 78 to 94 s each on 16 vCPUs (AMD EPYC).", "UppASD, classical Heisenberg Monte Carlo temperature scan with the model's ground state and spin waves (1 spin and 1 coupling per cell, supercells of some thousands of spins): 31 s on 16 vCPUs (AMD EPYC).", "Together these used 2.7 vCPU-hours."]}}